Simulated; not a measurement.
{"formula": "GeV4Te4S4", "space_group": "F-43m", "property": "magnetic ground state among collinear orders", "method": {"name": "r²SCAN", "program": "dft", "known_error": "On insulators without a U in our tests, it told rightly whether a magnet has a net moment or is an antiferromagnet in 124 of 135, missed measured ordered moments by 0.4 μB on average, and gave an order to 9 of 22 that really have none. Its competing phases and elements may have used one too. Put on one zero, their energies agreed within 0.13 meV per atom in nine of ten, but about one magnetic run in fifty ended in another state."}, "notes": ["The moments are spins alone, and a site's is that within a sphere whose radius is about 0.4 of its atom's shortest bond.", "The values with spin–orbit coupling rest on a further run, with no atom moved and the spins started along c. All the others leave it out."], "caution": "Some of these results are doubtful; see the notes after them.", "values": {"magnetic_order": "antiferromagnetic", "kind_of_order_is_decided_in_this_method": true, "net_moment_μB_per_formula_unit": 0.0, "site_moments_μB": {"V": [1.4, -1.4], "Te": [0.04, -0.04], "S": [0.05, -0.05]}, "with_spin_orbit": {"sizes_of_spin_moments_μB": {"V": 1.4}}, "without_it_on_the_same_k_points": {"sizes_of_spin_moments_μB": {"V": 1.4}}, "list_of_orders_from_another_structure_or_filling": [{"order": "the ground state's order (spins opposed in 2/3 of the V–V pairs at 2.84 Å, none at 4.69 Å and 2/3 at 6.59 Å)", "energy_meV_per_magnetic_atom": -29}, {"order": "spins opposed in 2/3 of the V–V pairs at 2.84 Å, 2/3 at 4.69 Å and 1/3 at 6.59 Å", "energy_meV_per_magnetic_atom": -27}, {"order": "spins opposed in 2/3 of the V–V pairs at 2.84 Å, 2/3 at 4.69 Å and 2/3 at 6.59 Å", "energy_meV_per_magnetic_atom": -27}, {"order": "spins opposed in half of the V–V pairs at 2.84 Å, half at 4.69 Å and half at 6.59 Å", "energy_meV_per_magnetic_atom": -14.7}, {"order": "parallel spins (1.0 μB on V)", "energy_meV_per_magnetic_atom": 0}]}, "structure": {"cell": {"a": 10.773}, "sites": [["Ge", "4a", 0, 0, 0], ["V", "16e", 0.402, 0.402, 0.402], ["Te", "16e", 0.1372, 0.1372, 0.1372], ["S", "16e", 0.6158, 0.6158, 0.6158]], "relaxed_in": "r²SCAN", "starting_structure": "a calculated one, made by putting other elements into a structure from the Materials Project or the Crystallography Open Database and relaxing it with the learned potential PET-OMat"}, "ground_state": {"method": "r²SCAN", "program": "dft", "energy_above_hull_meV_per_atom": 68}, "notes_on_the_results": {"notes": ["By their coarse meshes of k-points, the list's energies can be several meV off.", "The runs in the list of orders had another structure, spin state or filling of the orbitals than the ground state, so their energies don't measure the coupling of its spins.", "Spins are opposed in 2/3 of the V–V pairs at 2.99 Å. The spins form (100) layers 2.1 to 3.3 Å apart, two up and two down.", "This is the lowest state found from 15 collinear starts. The list's distances and energies, per V, are from rougher runs with fewer k-points, on the structure to which parallel spins first relaxed. With the two compared states relaxed and with the full k-points, this state lies 41 meV per V below parallel spins. The list leaves out further states, from −13.3 up.", "Parallel spins gain 25 meV per V on leaving the crystal's symmetry, under which the electrons share a degenerate level's orbitals equally. That comes from filling some of those orbitals rather than others, together with the distortion, and mostly from the filling if the atoms hardly move. The comparison of the orders allows for it.", "In its magnetic order, a distortion strains the crystal by up to 1.1% and shifts atoms by up to 0.02 Å, which is averaged out in the structure that is given. Before that averaging, V has 3 S (2 at 2.30 and 1 at 2.37 Å).", "The ground state's band edges weren't searched for again with spin–orbit coupling, so its gap with that may be too wide.", "Calculated moments can open a gap as narrow as this crystal's in one that is really a metal, as r²SCAN's do in TaSe₂, though a real gap may also be wider."]}}